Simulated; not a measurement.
{"what": "The least recoil energy that knocks H off a surface, as in sputtering and in the ion step of plasma atomic layer etching", "surface": "Si(110), with one H on each top Si atom, then modified (added HF: 4 in the cell, or 3.2 per nm²)", "kick": "It's given to the H atom, along the outward normal.", "series": "Other records change the material, its ending, the modifier, its coverage, the kicked atoms or the angle.", "method": "Born–Oppenheimer molecular dynamics in plane-wave PAW DFT, with r²SCAN in VASP, a cutoff of 400 eV and no dipole correction. It has a shifted 2×2 mesh, Gaussian smearing of 0.08 eV, whose free energy it follows, and the PAW files F, H and Si.", "search": "The kicked atoms are given one common velocity, and the rest start still, at 0 K. Velocity Verlet moves them on VASP's forces, with no thermostat and a time step that keeps each move under about 0.1 Å. As bonds stretch, the electrons are solved again from spin-polarised starts, and a lower state is taken. A trial near the threshold then goes back to about where that state became the lower. The energy that it still gains is added to the outward motion of the kicked atoms and their ligands. A trial ends once the leading atom has turned back, or has come clear, with whatever it carries, by 2.5 Å more than the covalent radii's sum and at least 4 Å, or by 0.8 Å less once it's over the whole slab and pulled by under 0.2 eV/Å. One that does neither in 1.6 ps or 700 steps, or that nears the slab's next image, counts as not leaving. One that is clear counts as leaving if it has energy to spare. That is its kinetic energy along the normal, less the binding that remains and the numerical drift of the total energy, of which a hot molecule, or one with atoms that weren't kicked, is charged only its rise's share. The binding comes from the slab and the fragment calculated apart, each neutral and as it stands. Kicks are tried until one that takes it off and one that doesn't lie within 6%. That assumes that a stronger kick never does less, which can fail where the atom runs into others or can take them with it. Where that seemed likely, a weaker kick was tried too.", "limits": "This is one site and one direction, and counts only the first flight. What leaves is taken to be neutral, and the electrons stay in their lowest state that was found. Their total spin is free to change, which a real flight may be too quick for, and would then cost more. There are no vibrations, which would spread the threshold, and no spin–orbit coupling, which would lower it for a heavy open-shell atom. It isn't the ion energy at which sputtering begins, since an ion passes on only part of its energy, and that has to be turned outwards.", "check_against_measurements": "Three thresholds in r²SCAN were checked against electron-beam damage. A threshold's largest part is the energy to free an atom, which was checked by 24 elements' cohesive energies, without zero-point or spin–orbit terms. In r²SCAN those are a mean of 0.36 eV (6%) off, and the differences between elements 0.51 eV (25%), of which 94% have the right sign. The three thresholds meet the marks that were set beforehand, but those differences miss theirs, of 20%, so a comparison between elemental solids is rough. Its bonds to other elements weren't checked.", "slab": "F₄H₂₈Si₆₀, over 125 Å². The slab was cut from the bulk crystal, with 5 atomic layers and an H-capped back. The lowest layer and its H are held. The modified layer is the lowest, in r²SCAN+rVV10 in our DFT code, of those that learned potentials proposed after 7,045 trial structures. A plasma leaves a layer that is less ordered, and often thicker. Its lattice is r²SCAN+rVV10's, from our DFT code. Its free atoms were relaxed in r²SCAN in VASP, to a largest force of 0.03 eV/Å.", "threshold_in_r²SCAN": {"eV": 4.25, "between_eV": [4.141, 4.369], "found": "as the middle of those two kicks, to within 2.7%", "the_H_leaves_just_above_it_as": "H", "ratio_to_the_frozen_removal_energy": 1.1}, "the_kicked_atoms": {"about": "In r²SCAN, before the kick. Bonds are judged by distance, up to 1.25 times the covalent radii's sum, but none is counted between a compound's cations, and only one for an H on a non-metal. Bader's charges scatter by about 0.1 e between like atoms, and divide a bond between the host's own atoms unreliably.", "kicked_mass_Da": 1.0, "depth_of_the_H_under_the_highest_atom_Å": 0.03, "bonds_to_the_rest_Å": {"H–Si": [1.48]}, "Bader_charges_e": {"the_kicked_H": -0.62, "mean_of_the_atoms_that_hold_it": {"Si": 2.02}}, "the_slab's_gap_on_these_k_points_eV": 2.14}, "frozen_removal_energy": {"about": "The energy to take the kicked atoms far away with every atom frozen, theirs and the slab's, as single points on the r²SCAN structure. The slab and the free atoms are each neutral, and each the lowest that a few starting spins led to. The other methods start from r²SCAN's electronic states, and only rVV10 has long-range dispersion. Nothing relaxes, so it's more than a desorption energy.", "eV": {"r²SCAN": 3.87, "r²SCAN+rVV10": 3.87, "PBEsol": 3.86, "RPBE": 3.71, "HSE06": 3.84}, "the_methods": "agree that it costs energy", "spread_eV": 0.17, "spread_%_of_r²SCAN's": 4.3, "moments_in_r²SCAN_μB": {"free H": 1, "the slab that is left": 1.0}}, "trials_in_r²SCAN": [{"kick_eV": 4.141, "outcome": "the H turned back", "after_fs": 57, "steps_calculated": 57, "highest_rise_Å": 2.5, "gained_by_changes_of_spin_state_eV": 0.02, "drift_of_the_total_energy_%_of_the_kick": -0.1}, {"kick_eV": 4.369, "outcome": "H leaves", "after_fs": 20, "steps_calculated": 34, "highest_rise_Å": 2.67, "kinetic_energy_along_the_normal_eV": 0.22, "binding_that_remains_eV": 0.08, "spare_eV": 0.14, "gained_by_changes_of_spin_state_eV": 0.03, "drift_of_the_total_energy_%_of_the_kick": 0.0}, {"kick_eV": 5.711, "outcome": "H leaves", "after_fs": 11, "steps_calculated": 30, "highest_rise_Å": 2.61, "kinetic_energy_along_the_normal_eV": 1.69, "binding_that_remains_eV": 0.09, "spare_eV": 1.61, "gained_by_changes_of_spin_state_eV": 0.01, "drift_of_the_total_energy_%_of_the_kick": 0.0}], "the_slowest_flight_that_left": {"about": "In r²SCAN, after the kick of 4.369 eV. The rise, the kinetic energy and the pull are along the normal, for the centre of mass of the kicked atoms with any ligands that hung on them, less any that have broken away. Their moment is that within the PAW spheres, which hold only part of it.", "columns": ["fs", "rise_Å", "kinetic_energy_eV", "the_cell's_potential_energy_eV", "pull_back_eV_per_Å", "moment_μB"], "rows": [[1.92, 0.54, 3.53, 0.82, 2.61, 0.0], [4.2, 1.06, 2.06, 2.17, 2.76, 0.0], [7.23, 1.55, 0.95, 3.14, 1.43, 0.27], [11.25, 2.01, 0.48, 3.56, 0.7, 0.33], [18.03, 2.55, 0.24, 3.83, 0.25, 0.37]], "hardest_pull_eV_per_Å": 2.86, "at_a_rise_of_Å": 0.8, "as_H_comes_clear": {"angle_from_the_normal_deg": 46, "kinetic_energy_of_its_sideways_motion_eV": 0.23, "kinetic_energy_of_the_slab_eV": 0.06, "largest_move_of_an_atom_of_the_slab_Å": 0.18}}, "least_energy_of_a_particle_that_could_give_the_kick": {"about": "By the kinematics of one elastic head-on collision, from the r²SCAN threshold. They hold only for one direct hit from behind the atom, as by an electron that has crossed a thin foil, and aren't thresholds for a plasma's ions.", "an_ion_eV": {"He": 6.62, "Ne": 23.5, "Ar": 44.3, "Kr": 90.6, "Xe": 141.0}, "an_electron_keV": 1.95}, "tests_of_the_method": {"The frozen removal energy in r²SCAN on a Γ-centred 3×3 mesh": {"eV": 3.87, "difference_eV": 0.0, "difference_%": 0.0}}, "structure": {"about": "In Å, with atoms counted from 0.", "cell": [[11.531, 0.0, 0.0], [0.0, 10.872, 0.0], [0.0, 0.0, 25.9]], "symbols": ["Si", "Si", "Si", "Si", "Si", "Si", "Si", "Si", "Si", "Si", "Si", "Si", "H", "H", "H", "H", "H", "H", "H", "H", "H", "H", "H", "H", "Si", "Si", "Si", "Si", "Si", "Si", "Si", "Si", "Si", "Si", "Si", "Si", "Si", "Si", "Si", "Si", "H", "Si", "Si", "Si", "Si", "Si", "Si", "Si", "Si", "Si", "Si", "Si", "Si", "Si", "Si", "Si", "Si", "Si", "H", "F", "F", "Si", "Si", "Si", "Si", "Si", "Si", "Si", "H", "H", "H", "H", "F", "Si", "Si", "H", "Si", "H", "H", "Si", "Si", "Si", "H", "Si", "Si", "H", "H", "H", "H", "H", "F", "H"], "positions": [[9.609, 4.077, 3.214], [9.609, 9.513, 3.214], [1.922, 4.077, 3.214], [1.922, 9.513, 3.214], [5.766, 4.077, 3.214], [5.766, 9.513, 3.214], [7.687, 0.0, 3.214], [7.687, 5.436, 3.214], [0.0, 0.0, 3.214], [0.0, 5.436, 3.214], [3.844, 0.0, 3.214], [3.844, 5.436, 3.214], [9.609, 3.203, 2.0], [9.609, 8.639, 2.0], [1.922, 3.203, 2.0], [1.922, 8.639, 2.0], [5.766, 3.203, 2.0], [5.766, 8.639, 2.0], [7.687, 0.874, 2.0], [7.687, 6.31, 2.0], [0.0, 0.874, 2.0], [0.0, 6.31, 2.0], [3.844, 0.874, 2.0], [3.844, 6.31, 2.0], [0.0, 6.792, 5.14], [3.842, 6.801, 5.116], [7.692, 6.793, 5.131], [9.615, 2.719, 5.128], [1.918, 2.721, 5.128], [5.765, 2.711, 5.117], [1.928, 9.532, 7.036], [5.756, 9.51, 7.024], [9.613, 9.506, 7.053], [0.004, 5.442, 7.078], [3.849, 5.452, 7.035], [7.68, 5.406, 7.035], [1.94, 8.192, 8.958], [5.785, 8.168, 8.947], [9.567, 8.08, 8.921], [11.507, 6.613, 12.976], [3.899, 6.319, 12.063], [-0.001, 12.226, 5.14], [3.841, 12.238, 5.116], [7.692, 12.23, 5.131], [9.615, 8.155, 5.129], [1.92, 8.157, 5.128], [5.765, 8.147, 5.117], [1.929, 14.967, 7.039], [5.756, 14.946, 7.024], [9.614, 14.94, 7.054], [0.003, 10.879, 7.077], [3.848, 10.889, 7.035], [7.678, 10.843, 7.034], [3.855, 6.824, 8.946], [7.66, 6.743, 8.951], [0.025, 6.831, 8.996], [3.891, 16.332, 10.844], [7.468, 16.529, 11.028], [7.002, 17.57, 11.984], [1.35, 6.749, 13.763], [10.908, 8.083, 12.848], [0.026, 1.382, 9.002], [2.009, 4.111, 10.871], [0.156, 10.962, 10.962], [1.937, 13.622, 8.958], [11.567, 12.128, 12.994], [2.002, 9.554, 10.869], [0.152, 16.377, 10.934], [-1.041, 15.519, 10.978], [12.886, 12.329, 13.635], [2.046, 14.123, 12.088], [2.055, 8.684, 12.079], [10.52, 5.838, 13.947], [7.662, 1.309, 8.95], [3.891, 10.892, 10.841], [9.437, 8.885, 10.16], [9.573, 13.512, 8.92], [8.732, 15.986, 11.566], [8.738, 10.557, 11.564], [3.857, 1.388, 8.946], [5.766, 4.085, 10.869], [7.471, 11.094, 11.026], [-1.022, 10.081, 10.981], [5.786, 13.604, 8.947], [5.769, 9.52, 10.869], [5.683, 14.117, 12.096], [9.436, 14.317, 10.157], [3.903, 11.754, 12.06], [10.677, 11.389, 13.921], [5.687, 8.682, 12.097], [10.902, 13.582, 12.764], [7.003, 12.134, 11.983]], "held_atoms": [0, 1, 2, 3, 4, 5, 6, 7, 8, 9, 10, 11, 12, 13, 14, 15, 16, 17, 18, 19, 20, 21, 22, 23], "kicked_atoms": [88], "direction_of_the_kick": [0, 0, 1], "moves_of_over_0.2_Å_by_the_end_of_the_trial_at_4.369_eV": {"H 88": [0.85, 0.74, 2.67]}}, "run_times": ["r²SCAN relaxation in VASP (92 atoms): 645 s on 32 vCPUs (AMD EPYC).", "single point in VASP (r²SCAN), 6 runs (91 to 92 atoms): 108 to 573 s each on 32 vCPUs (AMD EPYC, Intel Xeon).", "single points of a free atom or molecule in VASP, in several spin states (r²SCAN) (1 atoms): 19 s on 16 vCPUs (Intel Xeon).", "a leg of a r²SCAN trajectory in VASP, 3 runs (92 atoms): 1,715 to 5,161 s each on 32 vCPUs (AMD EPYC).", "single points in VASP (r²SCAN, r²SCAN+rVV10, PBEsol, RPBE), 2 runs (91 to 92 atoms): 168 to 292 s each on 32 vCPUs (AMD EPYC, Intel Xeon).", "single points of a free atom or molecule in VASP, in several spin states (r²SCAN, r²SCAN+rVV10, PBEsol, RPBE) (1 atoms): 44 s on 16 vCPUs (Intel Xeon).", "r²SCAN single point in VASP, with Bader's charges by critic2 (92 atoms): 163 s on 32 vCPUs (AMD EPYC).", "single points in VASP (r²SCAN, HSE06), 2 runs (91 to 92 atoms): 1,003 to 2,858 s each on 32 vCPUs (AMD EPYC).", "single points of a free atom or molecule in VASP, in several spin states (r²SCAN, HSE06) (1 atoms): 64 s on 16 vCPUs (AMD EPYC)."]}